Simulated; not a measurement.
{"formula": "BaLa5In6", "space_group": "P2/m", "property": "orbital make-up of the electronic states", "method": {"name": "r²SCAN, with Löwdin's projections of the states", "program": "our DFT code", "known_error": "In our tests on 61 crystals, our DFT code and VASP agreed within 0.05 eV on a centre and 1 point on a share nine times in ten, but another choice of orbitals often changes a share by 10 to 60% of itself, and typically moves a centre by 0.1 eV, or by 0.3 for an early metal's d and 0.7 for a metal's p."}, "notes": ["Our DFT code projects the states on free atoms' orbitals, made orthogonal by Löwdin's method, and our own script averages over energy, so counts and shares are approximate.", "A shell's centre is the mean energy of the middle 80% of its filled states, over all its element's atoms, and its marks are the means around their 10% and 90% points. Its count includes its share of the bonds, so a formally empty shell has one too.", "Energies are from the Fermi level, and states are counted down to −12 eV, or −17 for Ba 5p, La 5d, In 5s and In 5p. A shell may have gaps between its marks, so its centre is a mean and needn't be a level. Weight in a distant band can pull a mark far out, and the centre too.", "Densities of states are of both spins, and are converged to about 5%, except beside narrow peaks and in dips. Those at the Fermi level are averaged over about 0.1 eV, so beside a steep edge they take in its tail.", "The rest of the states lies in shells that aren't named, such as most elements' outer s, or in no orbital, as between the atoms. Most metals' empty p shells aren't projected on, so their neighbours' counts and shares take in part of that weight.", "The empty d shell of Ba is projected on for the shares, and not for the counts.", "The d shells of Ba and La are wide enough to take in part of the neighbours' states, so their weight in the filled states and at the Fermi level can be too high.", "The f shell of La is empty in the free atom, so its count is mixed in from other states, and its weight in the filled states and at the Fermi level depends much on the projection.", "These states are calculated without spin–orbit coupling, which would split Ba 5p and In 5p."], "structure": {"cell": {"a": 5.795, "b": 7.774, "c": 8.903, "beta": 108.26}, "sites": [["Ba", "1a", 0, 0, 0], ["La", "1b", 0, 0.5, 0], ["La", "2m", 0.3922, 0, 0.6721], ["La", "2n", 0.3953, 0.5, 0.6685], ["In", "2j", 0.5, 0.2661, 0], ["In", "4o", 0.1013, 0.2554, 0.351]], "relaxed_in": "r²SCAN", "starting_structure": "a calculated one from the Alexandria database"}, "values": {"filled_shells": {"Ba 5p": {"electrons_per_atom": 5.9, "centre_eV": -13.85, "lower_mark_eV": -14.1, "upper_mark_eV": -13.5}, "La 5d": {"electrons_per_atom": 2.2, "centre_eV": -1.7, "lower_mark_eV": -5.2, "upper_mark_eV": -0.2}, "La 4f": {"electrons_per_atom": 0.1, "centre_eV": -0.93, "lower_mark_eV": -3.2, "upper_mark_eV": -0.2}, "In 5s": {"electrons_per_atom": 1.3, "centre_eV": -5.28, "lower_mark_eV": -6.4, "upper_mark_eV": -3.3}, "In 5p": {"electrons_per_atom": 2.1, "centre_eV": -1.44, "lower_mark_eV": -3.9, "upper_mark_eV": -0.4}}, "states_at_the_fermi_level_per_eV_per_atom": 0.7, "mean_states_per_eV_per_atom_in_ranges_from_the_fermi_level": {"−1.5 to 0 eV": 0.79, "−0.3 to 0 eV": 0.8, "0 to 0.3 eV": 0.55, "0 to 1.5 eV": 1.13}, "shares_at_the_fermi_level_percent": {"La 5d": 57, "In 5p": 25, "Ba 5d": 7, "La 4f": 5, "In 5s": 2, "the rest": 4}, "states_at_the_fermi_level_per_eV_per_atom_of_its_element": {"Ba 5d": 0.59, "La 5d": 0.96, "La 4f": 0.082, "In 5s": 0.035, "In 5p": 0.35}}, "ground_state": {"method": "r²SCAN", "program": "our DFT code", "energy_above_hull_meV_per_atom": 44, "magnetic_order": "none"}, "notes_on_the_results": {"notes": ["Within 1.5 eV of the Fermi level the density of states, per eV and atom and averaged over about 0.1 eV, is highest (2.08) at the upper end of that range. Within 1.5 eV of the Fermi level it is lowest (0.50) at +0.25 eV."]}, "run_times": {"this_property": ["Our DFT code, r²SCAN single point with density of states, 2 runs (12 atoms, 175 k-points, 864-point k-mesh for the density of states): 69 to 70 s each on 16 vCPUs (AMD EPYC).", "Of these, the runs added for the analysis of the shells (methods run: r²SCAN) used 18 vCPU-minutes.", "Of these, the runs added for the analysis of the Fermi level (methods run: r²SCAN) used 19 vCPU-minutes.", "A calculation may also rest on runs that weren't added for it."]}}